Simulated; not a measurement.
{"formula": "CoPO4", "space_group": "P2_1/c", "property": "orbital make-up of the electronic states", "method": {"name": "r²SCAN+U (U = 2.3 eV on Co), with Löwdin's projections of the states", "program": "our DFT code", "known_error": "In our tests on eleven compounds of Cr to Ni, VASP's U, which acts on other orbitals than our DFT code's, gave the d states 1 to 9 points more of the valence edge, in one made the lowest empty state another band's, and moved the d states' centre up by up to 0.4 eV and the anion's p down by up to 0.6 in the five where those were compared, while another choice of orbitals often changes a share by 10 to 60% of itself."}, "notes": ["Our DFT code projects the states on free atoms' orbitals, made orthogonal by Löwdin's method, and our own script averages over energy, so counts and shares are approximate.", "A shell's centre is the mean energy of the middle 80% of its filled states, over all its element's atoms, and its marks are the means around their 10% and 90% points. Its count includes its share of the bonds, so a formally empty shell has one too.", "What a shell has below the lowest energy that is counted, as in the 2s bands of N, O and F, is left out, so its count can be short.", "Energies are from the valence-band top, and states are counted down to −12 eV. A shell may have gaps between its marks, so its centre is a mean and needn't be a level. Weight in a distant band can pull a mark far out, and the centre too.", "The U lowers the filled states of the shell that it acts on and raises the empty ones, so these figures depend on its size.", "The shares of the highest filled and the lowest empty state are means over any states that are degenerate with them. Those within 0.3 eV can differ, since a flatter band nearby can outweigh that state.", "The rest of the states lies in shells that aren't named, such as most elements' outer s, or in no orbital, as between the atoms. Most metals' empty p shells aren't projected on, so their neighbours' counts and shares take in part of that weight.", "The remaining notes are on the crystal's structure and ground state.", "In our tests on oxides, the gap in r²SCAN with a U missed measured ones by 0.5 eV on average, and was about as often too wide as too narrow.", "r²SCAN+U can choose the wrong magnetic order, or give one to a crystal that really has none."], "caution": "The crystal's structure or ground state is in some doubt; see the notes after the results.", "values": {"filled_shells": {"Co 3d": {"electrons_per_atom": 6.8, "centre_eV": -4.47, "lower_mark_eV": -7.3, "upper_mark_eV": -1.0}, "P 3p": {"electrons_per_atom": 1.0, "centre_eV": -5.09, "lower_mark_eV": -6.9, "upper_mark_eV": -2.4}, "O 2p": {"electrons_per_atom": 5.0, "centre_eV": -2.89, "lower_mark_eV": -6.8, "upper_mark_eV": -0.5}}, "shares_within_0.3_eV_of_the_valence_band_top_percent": {"O 2p": 80, "Co 3d": 18, "the rest": 2}, "shares_within_0.3_eV_of_the_conduction_band_bottom_percent": {"Co 3d": 76, "O 2p": 22, "P 3p": 1, "the rest": 2}, "shares_of_the_highest_filled_state_percent": {"O 2p": 79, "Co 3d": 19, "the rest": 2}, "shares_of_the_lowest_empty_state_percent": {"Co 3d": 80, "O 2p": 17, "P 3p": 1, "the rest": 2}}, "structure": {"cell": {"a": 5.179, "b": 8.903, "c": 8.058, "beta": 116.86}, "sites": [["Co", "4e", 0.2178, 0.2047, 0.5179], ["P", "4e", 0.1519, 0.579, 0.7899], ["O", "4e", 0.0949, 0.6386, 0.9486], ["O", "4e", 0.2042, 0.0916, 0.3133], ["O", "4e", 0.1008, 0.1103, 0.9019], ["O", "4e", 0.425, 0.6581, 0.8002]], "relaxed_in": "r²SCAN+U (U = 2.3 eV on Co)", "starting_structure": "a calculated one from the Materials Project"}, "ground_state": {"method": "r²SCAN+U", "program": "our DFT code", "energy_above_hull_meV_per_atom": 72, "magnetic_order": "antiferromagnetic"}, "notes_on_the_results": {"notes": ["The remaining notes are on the crystal's structure and ground state.", "The crystal's relaxation moved far from the starting structure.", "Started from a learned potential's guess instead, DFT relaxes the crystal into another form, with space group P2_1/c and 16.09 Å³ per atom, which is 4 meV per atom lower.", "Another structure of this formula, one from the Materials Project in space group Cmcm, lies 57 meV per atom below the crystal.", "Another structure of this formula, one from the Materials Project in space group Pnma, lies 50 meV per atom below the crystal.", "The electrons with a U may settle in several states, and this is the lowest that a search found in this cell."]}, "run_times": {"this_property": ["Our DFT code, r²SCAN+U single point with density of states (48 atoms, 36 k-points, 336-point k-mesh for the density of states, spin-polarised): 4.2 min on 16 vCPUs (Intel Xeon)."]}}